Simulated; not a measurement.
{"material": "amorphous SiO₂/largely crystalline HfO₂ with an oxide layer of 75% Li and 25% Pr", "family": "dipole layers between amorphous silica and largely crystalline hafnia", "design": {"dopant": "Pr", "codopant": "Li", "share": 75}, "added_cations_1e14_per_cm2": {"Li": 5.44, "Pr": 1.81}, "method": "Learned potentials made this structure. NEP89 quenched the two films, and PET-MAD relaxed them, and then, with every mass set to 25 u, melted the middle of the stack at 5000 K, held it at 3200 K for 4.5 ps, cooled it to 1400 K in 9 ps and then to 100 K, and relaxed it. r²SCAN in our DFT code at 500 eV (PAW, Γ point, dipole correction) then relaxed it for up to 12 steps, towards 0.12 eV/Å. Atoms tagged 0 stayed where the potentials put them, and those tagged 2 moved as one body. The undoped stacks' and crystalline oxides' values were calculated beforehand in our DFT code, with the same PAW files. A threshold shift is the vacuum step of a blank, which is the same stack with a layer of HfO₂, less this stack's. The learned potential is poor for open 4f shells, so it melted La in place of Pr, and only the DFT relaxation tells the two apart. There Pr is trivalent, with its 4f electrons held in the core, so their levels are left out of the gap.", "check_against_measurements": "This method missed its check: for six elements, differences between mean shifts were 0.32 V off, where 0.25 was allowed and predicting no change gives 0.44. That supports a large change's direction, and not its size. The other quantities are unchecked. No measured shift was compared for Li. No measured shift was compared for Pr.", "limits": "There is no silicon channel, gate metal or fixed charge, and the layer was put at the interface by hand. The potentials have no explicit long-range electrostatics. PET-MAD's energies favour large dipoles more than r²SCAN's do, so it probably exaggerates differences between layers. The slab's free faces can set its gap. The melt's height is fixed by an assumed volume for each oxide, which the added thickness mostly repeats.", "note": "This is one small glass. Its step scatters from glass to glass by 0.6 to 1.2 V, depending on the layer, so only the mean of many is a prediction. A state's shares are as our DFT code divides it among the atoms, and another division would give other shares.", "caution": "Some of these results are doubtful; see the notes after them.", "zero_of_the_shifts": "The blank only adds HfO₂ to HfO₂, which should shift nothing, yet its vacuum step lies 0.26 ± 0.05 V from that of the stack with no layer, for an unknown cause. So the zero of these shifts is unsure by about that much, and those from the blank were mostly more negative than the measured ones.", "threshold_shift_of_all_cells_V": {"mean": -0.906, "standard_error": 0.068, "cells": 128, "mean_from_the_stack_with_no_layer": -0.641}, "r2SCAN": {"vacuum_step_hafnia_less_silica_eV": -0.613, "slab_gap_eV": 4.407, "highest_filled_state_shares": {"O": 0.93, "Si": 0.0, "Hf": 0.04, "Li": 0.02, "Pr": 0.0}, "lowest_empty_state_shares": {"O": 0.39, "Si": 0.0, "Hf": 0.61, "Li": 0.0, "Pr": 0.0}, "threshold_shift_V": -0.971, "largest_force_left_eV_per_angstrom": 0.098, "dopants": {"Li": {"effective_coordination_number": 3.07, "oxygen_bond_angstrom": 1.946, "share_of_its_oxygens_on_Si": 0.56, "share_of_its_oxygens_on_Hf": 0.67}, "Pr": {"effective_coordination_number": 5.67, "oxygen_bond_angstrom": 2.437, "share_of_its_oxygens_on_Si": 0.73, "share_of_its_oxygens_on_Hf": 0.45}}, "Si_O_Si_bridges": 41, "oxygens_on_one_Si": 15, "O_O_bonds": 0}, "structure_from_the_learned_potentials": {"cell_angstrom": [10.5, 10.5, 28.0], "elements": "O O Si O O O O Si O O O Si O O O Si O Si Si O O O O O O O Si O Si Si O O O Si O O Si O Si O Si O O O O Si O O Si O Si O O O O Si O O Si O O Si Si O O Si Si O Si Si O O O Hf O Hf O Hf Hf Hf Hf Hf O O O O O Hf O O O O O O O Hf O Hf O Hf O Hf O O Hf O Hf O Hf O O O Hf O O O O Hf O O O O O Hf O Hf Hf O O O Hf O Hf O O O O Hf O Hf O O O O O Li Li O Li Li O O Li Pr Li O O Pr", "tags": "01110110011110011111010011011001010100000110011000001100011110110000110111122212122222121112121122212221112212111122212212121121121111112222212111111111111111", "positions_angstrom": [[8.967, 6.445, 8.327], [3.451, 8.818, 15.077], [2.038, 2.206, 14.56], [4.783, 7.11, 9.631], [9.405, 0.626, 8.213], [7.311, 7.565, 15.068], [9.431, 4.954, 10.53], [9.169, 3.607, 6.458], [5.308, 5.463, 5.499], [4.321, 3.636, 11.881], [6.417, 7.982, 12.647], [7.255, 8.702, 13.864], [6.157, 0.998, 11.524], [7.286, 8.563, 8.09], [1.901, 3.538, 7.74], [1.923, 9.54, 15.069], [8.478, 1.014, 10.486], [2.08, 4.328, 9.142], [9.578, 0.078, 9.736], [2.783, 9.235, 9.703], [4.008, 9.13, 7.579], [3.667, 4.734, 9.306], [6.119, 5.39, 7.932], [0.86, 5.498, 9.0], [4.922, 9.427, 10.925], [8.375, 1.838, 12.996], [3.455, 10.267, 8.575], [5.936, 5.66, 11.517], [3.962, 8.224, 10.431], [6.698, 5.622, 6.38], [3.082, 10.198, 5.418], [0.41, 0.006, 10.661], [2.336, 0.606, 7.751], [7.584, 1.799, 11.6], [7.866, 4.524, 6.033], [1.582, 8.971, 13.348], [9.377, 0.523, 6.586], [7.292, 7.122, 6.024], [1.704, 3.716, 6.137], [3.676, 7.601, 5.284], [1.979, 0.696, 6.156], [8.347, 6.257, 12.524], [6.704, 10.101, 14.365], [3.804, 6.419, 7.464], [4.608, 0.813, 9.098], [2.981, 2.77, 11.656], [6.131, 4.26, 13.768], [8.884, 2.026, 6.134], [8.414, 7.812, 9.001], [9.402, 3.874, 8.043], [4.685, 5.792, 8.655], [0.396, 0.261, 6.008], [1.987, 3.364, 10.471], [1.839, 0.612, 14.558], [2.661, 4.949, 5.574], [9.754, 5.168, 8.948], [0.123, 4.007, 5.776], [2.346, 9.988, 16.822], [5.848, 4.175, 12.205], [0.038, 7.258, 11.407], [7.584, 7.347, 10.308], [7.172, 8.71, 6.456], [7.041, 6.815, 11.712], [3.5, 1.23, 11.384], [8.358, 9.813, 6.088], [4.127, 9.036, 5.963], [3.829, 6.07, 5.881], [2.122, 2.226, 5.58], [9.801, 5.868, 11.84], [4.852, 0.549, 10.749], [5.762, 9.239, 5.791], [9.442, 8.942, 9.479], [5.391, 7.06, 16.886], [7.158, 3.073, 17.379], [7.779, 2.159, 15.778], [3.796, 9.352, 21.181], [0.294, 5.47, 22.661], [2.043, 1.515, 22.285], [3.762, 8.344, 17.251], [7.291, 4.108, 21.191], [5.504, 5.781, 18.574], [2.044, 6.767, 22.289], [9.034, 5.518, 20.71], [7.296, 7.915, 22.716], [9.032, 0.267, 20.698], [0.294, 7.913, 22.712], [2.102, 7.283, 17.073], [0.293, 4.104, 21.187], [7.266, 9.474, 19.051], [0.45, 8.985, 15.551], [2.022, 4.573, 16.991], [5.547, 8.237, 20.901], [2.296, 2.195, 17.992], [2.043, 5.517, 20.706], [0.253, 6.773, 18.881], [1.215, 8.808, 11.466], [7.291, 2.662, 22.714], [7.293, 9.353, 21.182], [9.04, 2.991, 20.898], [9.08, 5.728, 18.558], [9.043, 8.237, 20.897], [0.292, 9.352, 21.183], [7.288, 0.22, 22.656], [3.374, 2.68, 15.296], [7.246, 8.129, 17.086], [0.278, 9.627, 19.031], [9.039, 1.517, 22.284], [5.542, 2.991, 20.9], [1.862, 0.343, 18.511], [5.545, 5.519, 20.708], [0.327, 4.246, 19.051], [3.852, 4.405, 18.982], [0.44, 3.263, 17.271], [7.276, 6.841, 18.673], [3.795, 0.218, 22.654], [2.045, 2.988, 20.895], [0.294, 2.661, 22.707], [9.004, 0.133, 18.548], [5.541, 0.268, 20.696], [3.794, 7.912, 22.712], [7.228, 4.351, 19.057], [2.044, 8.238, 20.897], [8.549, 9.737, 16.832], [5.545, 6.766, 22.294], [5.581, 9.598, 17.014], [3.76, 3.349, 17.164], [5.542, 1.513, 22.284], [8.849, 8.926, 13.545], [3.84, 7.002, 18.895], [0.286, 0.22, 22.654], [5.699, 0.305, 18.593], [9.068, 4.148, 17.152], [2.029, 5.923, 18.581], [5.204, 1.971, 17.613], [3.764, 9.851, 18.957], [10.418, 1.352, 17.743], [7.29, 5.471, 22.672], [9.042, 6.768, 22.293], [3.79, 2.66, 22.714], [3.794, 4.104, 21.188], [2.041, 0.265, 20.702], [2.993, 7.658, 11.564], [3.794, 5.47, 22.663], [9.058, 6.995, 16.902], [2.017, 2.721, 12.981], [3.379, 8.061, 13.374], [0.15, 3.48, 13.353], [0.057, 5.252, 13.096], [7.276, 2.892, 14.19], [5.946, 5.518, 15.207], [7.496, 1.51, 18.615], [5.603, 4.436, 16.9], [0.383, 8.148, 17.509], [9.853, 7.128, 14.725], [5.106, 10.202, 15.235], [0.635, 2.8, 15.178], [6.992, 3.316, 11.366], [9.098, 0.504, 14.844]]}, "structure_after_r2SCAN": {"cell_angstrom": [10.5, 10.5, 28.0], "elements": "O O Si O O O O Si O O O Si O O O Si O Si Si O O O O O O O Si O Si Si O O O Si O O Si O Si O Si O O O O Si O O Si O Si O O O O Si O O Si O O Si Si O O Si Si O Si Si O O O Hf O Hf O Hf Hf Hf Hf Hf O O O O O Hf O O O O O O O Hf O Hf O Hf O Hf O O Hf O Hf O Hf O O O Hf O O O O Hf O O O O O Hf O Hf Hf O O O Hf O Hf O O O O Hf O Hf O O O O O Li Li O Li Li O O Li Pr Li O O Pr", "tags": "01110110011110011111010011011001010100000110011000001100011110110000110111122212122222121112121122212221112212111122212212121121121111112222212111111111111111", "positions_angstrom": [[8.967, 6.445, 8.327], [3.211, 8.549, 14.955], [1.858, 1.976, 14.423], [4.755, 7.124, 9.615], [9.405, 0.626, 8.213], [7.116, 7.48, 14.932], [9.386, 4.845, 10.498], [9.169, 3.607, 6.458], [5.308, 5.463, 5.499], [4.232, 3.591, 11.859], [6.239, 7.855, 12.535], [7.042, 8.629, 13.741], [6.097, 0.929, 11.551], [7.286, 8.563, 8.09], [1.901, 3.538, 7.74], [1.722, 9.348, 14.966], [8.389, 0.936, 10.446], [2.074, 4.329, 9.137], [9.555, 0.066, 9.732], [2.728, 9.225, 9.656], [4.008, 9.13, 7.579], [3.661, 4.729, 9.292], [6.119, 5.39, 7.932], [0.86, 5.498, 9.0], [4.822, 9.402, 10.926], [8.338, 1.788, 12.947], [3.455, 10.267, 8.575], [5.892, 5.545, 11.339], [3.878, 8.205, 10.404], [6.698, 5.622, 6.38], [3.082, 10.198, 5.418], [0.359, -0.006, 10.69], [2.336, 0.606, 7.751], [7.522, 1.728, 11.573], [7.866, 4.524, 6.033], [1.32, 8.683, 13.275], [9.377, 0.523, 6.586], [7.292, 7.122, 6.024], [1.704, 3.716, 6.137], [3.676, 7.601, 5.284], [1.979, 0.696, 6.156], [8.234, 6.167, 12.458], [6.467, 10.015, 14.228], [3.804, 6.419, 7.464], [4.608, 0.813, 9.098], [2.898, 2.719, 11.624], [6.075, 4.227, 13.673], [8.884, 2.026, 6.134], [8.414, 7.812, 9.001], [9.402, 3.874, 8.043], [4.685, 5.792, 8.655], [0.396, 0.261, 6.008], [1.943, 3.344, 10.434], [1.746, 0.377, 14.316], [2.661, 4.949, 5.574], [9.754, 5.168, 8.948], [0.123, 4.007, 5.776], [2.163, 9.817, 16.66], [5.779, 4.105, 12.117], [-0.081, 7.123, 11.298], [7.556, 7.341, 10.279], [7.172, 8.71, 6.456], [6.945, 6.733, 11.62], [3.433, 1.193, 11.354], [8.358, 9.813, 6.088], [4.127, 9.036, 5.963], [3.829, 6.07, 5.881], [2.122, 2.226, 5.58], [9.7, 5.762, 11.812], [4.798, 0.518, 10.755], [5.762, 9.239, 5.791], [9.473, 8.922, 9.457], [5.17, 6.824, 16.73], [6.892, 2.83, 17.264], [7.552, 1.96, 15.683], [3.548, 9.102, 21.038], [0.046, 5.221, 22.518], [1.795, 1.265, 22.141], [3.529, 8.107, 17.113], [7.043, 3.858, 21.048], [5.268, 5.545, 18.439], [1.796, 6.518, 22.146], [8.786, 5.268, 20.566], [7.048, 7.666, 22.572], [8.784, 0.017, 20.555], [0.046, 7.664, 22.568], [1.834, 7.085, 16.955], [0.045, 3.855, 21.043], [7.027, 9.22, 18.899], [0.205, 8.916, 15.456], [1.776, 4.341, 16.856], [5.298, 7.988, 20.757], [2.035, 1.966, 17.885], [1.794, 5.267, 20.562], [0.004, 6.525, 18.765], [1.074, 8.686, 11.38], [7.043, 2.413, 22.57], [7.045, 9.104, 21.038], [8.792, 2.742, 20.754], [8.831, 5.488, 18.419], [8.795, 7.988, 20.754], [0.044, 9.103, 21.039], [7.04, -0.029, 22.512], [3.169, 2.449, 15.197], [7.01, 7.92, 16.976], [0.037, 9.393, 18.879], [8.791, 1.267, 22.14], [5.294, 2.741, 20.756], [1.623, 0.102, 18.373], [5.297, 5.27, 20.564], [0.088, 3.995, 18.917], [3.601, 4.17, 18.856], [0.202, 3.024, 17.15], [7.03, 6.6, 18.547], [3.547, -0.032, 22.511], [1.797, 2.738, 20.751], [0.046, 2.411, 22.563], [8.762, -0.096, 18.404], [5.293, 0.018, 20.552], [3.546, 7.662, 22.568], [6.987, 4.111, 18.923], [1.796, 7.988, 20.754], [8.292, 9.539, 16.687], [5.297, 6.517, 22.151], [5.332, 9.376, 16.869], [3.518, 3.114, 17.06], [5.293, 1.264, 22.141], [8.631, 8.868, 13.406], [3.606, 6.765, 18.742], [0.037, -0.03, 22.511], [5.455, 0.063, 18.453], [8.836, 3.916, 17.028], [1.781, 5.692, 18.444], [4.946, 1.739, 17.523], [3.51, 9.595, 18.817], [10.165, 1.107, 17.565], [7.042, 5.221, 22.528], [8.794, 6.518, 22.15], [3.542, 2.41, 22.57], [3.546, 3.854, 21.045], [1.792, 0.015, 20.558], [2.863, 7.577, 11.46], [3.545, 5.22, 22.52], [8.816, 6.786, 16.779], [1.871, 2.627, 12.897], [3.038, 7.675, 13.337], [-0.038, 3.357, 13.307], [-0.08, 5.177, 13.108], [7.178, 2.807, 14.122], [5.718, 5.404, 15.155], [7.242, 1.259, 18.479], [5.347, 4.203, 16.771], [0.107, 7.911, 17.408], [9.585, 7.067, 14.607], [4.86, 9.989, 15.094], [0.422, 2.481, 15.05], [6.912, 3.226, 11.292], [8.939, 0.346, 14.781]]}, "notes_on_the_results": {"known_limit": "Where our DFT code holds a lanthanide's 4f shell in the core, it uses pslibrary's PAW files with an added f projector. That projector was set by agreement with VASP, so a repeat in VASP isn't wholly independent. "}, "run_times": ["melt and quench of 2 cells with the learned potential PET-MAD, 64 runs (158 atoms): 2,025 to 6,160 s each on 4 vCPUs (AMD EPYC, Intel Xeon).", "r²SCAN relaxation in our DFT code, 128 runs (158 atoms): 114 to 981 s each on 16 vCPUs (AMD EPYC, Intel Xeon).", "HSE06 single point in our DFT code, 4 runs (158 atoms): 711 to 928 s each on 16 vCPUs (Intel Xeon)."]}